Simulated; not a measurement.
{"formula": "MgNiPdF6", "space_group": "P4_2nm", "property": "magnetic ordering temperature, exchange couplings and magnons", "method": {"name": "r²SCAN+U (U = 2.4 eV on Ni) fit to collinear orders' energies, with a classical Monte Carlo", "program": "The DFT code and UppASD 6.0.2", "known_error": "On oxides and fluorides with a U it was mostly too low, and came within a quarter of the measured ordering temperature for 7 of 9 in our first test but only 1 of 11 in a second, where it gave 0.1 to 2 times the measured one, and it was far too high for a ferromagnetic iodide."}, "notes": ["These values belong to the calculated collinear order, which may well not be the real one, and another order would have others.", "The couplings are from the energies of collinear orders, with the relaxed crystal held. 21 runs were made, in cells of up to 36 atoms. The k-meshes have 24 to 75 points.", "The model leaves out anisotropy, which can hold a collinear order against a small gain.", "The Curie–Weiss temperature is much rougher than an ordering temperature, and can have the wrong sign where couplings compete.", "A coupling's neighbours are the number of such pairs that an atom of its first site has, on average.", "With the same couplings, quantum spins S would have mean-field and Curie–Weiss temperatures (S + 1)/S times as large as these classical ones.", "With a U the couplings and magnons may still be too strong. Classical spins order too low, which can hide that in the temperature.", "The remaining notes are on the crystal's structure and ground state.", "r²SCAN+U can choose the wrong magnetic order, or give one to a crystal that really has none."], "caution": "Some of these results are doubtful; see the notes after them.", "values": {"neel_temperature_K": null, "mean_field_temperature_K": null, "curie_weiss_temperature_K": -59, "model_keeps_the_order": false, "magnon_bandwidth_meV": null, "mean_spins_with_what_they_induce_μB": {"Ni": 2.0, "Pd": 2.0}, "chief_couplings": [{"pair": "Ni–Pd", "distance_Å": 3.15, "neighbours": 1, "spins": "parallel", "J_meV": 1.56}, {"pair": "Ni–Pd", "distance_Å": 3.73, "neighbours": 2, "spins": "opposed", "J_meV": -3.92}, {"pair": "Ni–Pd", "distance_Å": 3.73, "neighbours": 2, "spins": "opposed", "J_meV": -3.06}, {"pair": "Ni–Pd", "distance_Å": 5.72, "neighbours": 4, "spins": "parallel", "J_meV": -0.14}, {"pair": "Ni–Pd", "distance_Å": 6.32, "neighbours": 1, "spins": "parallel", "J_meV": -0.24}, {"pair": "Ni–Ni", "distance_Å": 5.82, "neighbours": 4, "spins": "opposed", "J_meV": 0.01}, {"pair": "Ni–Ni", "distance_Å": 6.76, "neighbours": 2, "spins": "parallel", "J_meV": -0.21}, {"pair": "Pd–Pd", "distance_Å": 5.82, "neighbours": 8, "spins": "opposed", "J_meV": 0.09}, {"pair": "Pd–Pd", "distance_Å": 6.76, "neighbours": 2, "spins": "parallel", "J_meV": -2.23}]}, "structure": {"cell": {"a": 4.777, "c": 9.474}, "sites": [["Mg", "2a", 0, 0, 0], ["Ni", "2a", 0, 0, 0.3347], ["Pd", "2a", 0, 0, 0.6672], ["F", "4c", 0.1824, 0.1824, 0.1665], ["F", "4c", 0.2031, 0.2031, 0.8461], ["F", "4c", 0.2052, 0.2052, 0.4895]], "relaxed_in": "r²SCAN+U (U = 2.4 eV on Ni)", "starting_structure": "a calculated one from the Alexandria database"}, "ground_state": {"method": "r²SCAN+U", "program": "dft", "energy_above_hull_meV_per_atom": 20, "magnetic_order": "antiferromagnetic"}, "notes_on_the_results": {"notes": ["They are fitted to E = −Σ J e·e over pairs of unit vectors, so a positive J favours parallel spins. There are 14 couplings, out to 7.5 Å, which take in those of longer bonds. Of the couplings, 4 are too small to tell from none, and taken as none. The fit has no separate term for 3 bonds within that reach, the shortest at 6.76 Å, so their couplings are either missing or taken in by others. The fit misses the energies by 0.01 meV per spin, where those energies span 15 meV per spin.", "All of one atom's couplings add up to: Ni +14.3, Pd +9.52 meV. In such a sum each counts as positive where it favours this order. In the model, parallel spins lie 14 meV per spin above this order, with the structure held.", "Cooled in UppASD, the model ends in a spiral or canted state, 0.07 meV per spin below this order. That gain is 1.2% of the cooled state's energy. In that state the Ni–Pd pairs at 3.73 Å that are opposed in this order have a mean cosine of −0.87, and the Pd–Pd pairs at 6.76 Å that are parallel in this order have a mean cosine of +0.20.", "In a classical Monte Carlo (UppASD) the cooled state orders at 16 K, against 47 K in mean field. Since that state isn't the collinear order that was calculated, neither of its temperatures is given as a value.", "The remaining notes are on the crystal's structure and ground state.", "The crystal has moments on Pd, which has no U, and in our tests on such compounds the gap in r²SCAN+U was typically a third of HSE06's."]}, "run_times": {"this_property": ["r²SCAN+U single point, 14 runs (spin-polarised): from 14 s (18 atoms, 75 k-points) to 53 s (36 atoms, 32 k-points) on 4 vCPUs (AMD EPYC), summing to 7.6 min.", "r²SCAN+U single point, 7 runs (36 atoms, spin-polarised): from 15 s (32 k-points) to 27 s (24 k-points) on 16 vCPUs (AMD EPYC), summing to 2.2 min.", "UppASD, classical Heisenberg Monte Carlo temperature scan with the model's ground state (4 spins and 36 couplings per cell, supercells of some thousands of spins): 57 s on 16 vCPUs (AMD EPYC).", "Together these used 81 vCPU-minutes."]}}